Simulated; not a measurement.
{"formula": "MgRhOsO6", "space_group": "P4_2nm", "property": "orbital make-up of the electronic states", "method": {"name": "r²SCAN, with Löwdin's projections of the states", "program": "our DFT code", "known_error": "In our tests on 61 crystals, our DFT code and VASP agreed within 0.05 eV on a centre and 1 point on a share nine times in ten, but another choice of orbitals often changes a share by 10 to 60% of itself, and typically moves a centre by 0.1 eV, or by 0.3 for an early metal's d and 0.7 for a metal's p."}, "notes": ["Our DFT code projects the states on free atoms' orbitals, made orthogonal by Löwdin's method, and our own script averages over energy, so counts and shares are approximate.", "A shell's centre is the mean energy of the middle 80% of its filled states, over all its element's atoms, and its marks are the means around their 10% and 90% points. Its count includes its share of the bonds, so a formally empty shell has one too.", "What a shell has below the lowest energy that is counted, as in the 2s bands of N, O and F, is left out, so its count can be short.", "Energies are from the valence-band top, and states are counted down to −12 eV. A shell may have gaps between its marks, so its centre is a mean and needn't be a level. Weight in a distant band can pull a mark far out, and the centre too.", "The shares of the highest filled and the lowest empty state are means over any states that are degenerate with them. Those within 0.3 eV can differ, since a flatter band nearby can outweigh that state.", "The rest of the states lies in shells that aren't named, such as most elements' outer s, or in no orbital, as between the atoms. Most metals' empty p shells aren't projected on, so their neighbours' counts and shares take in part of that weight.", "These states are calculated without spin–orbit coupling, which would split Os 5d, and could mix or swap the make-up of the band edges.", "The remaining notes are on the crystal's structure and ground state.", "The ground state's band edges weren't searched for again with spin–orbit coupling, so its gap with that may be too wide. The ground state's two gaps alone don't show whether spin–orbit coupling has inverted the bands.", "The magnetic orders were compared without spin–orbit coupling, which is strong on Os, and can change which is lowest.", "r²SCAN can choose the wrong magnetic order, or give one to a crystal that really has none."], "caution": "The crystal's structure or ground state is in some doubt; see the notes after the results.", "structure": {"cell": {"a": 4.573, "c": 9.106}, "sites": [["Mg", "2a", 0, 0, 0], ["Rh", "2a", 0, 0, 0.3293], ["Os", "2a", 0, 0, 0.6683], ["O", "4c", 0.1855, 0.1855, 0.5051], ["O", "4c", 0.1959, 0.1959, 0.8226], ["O", "4c", 0.2085, 0.2085, 0.1676]], "relaxed_in": "r²SCAN", "starting_structure": "a calculated one from the Alexandria database"}, "values": {"filled_shells": {"Rh 4d": {"electrons_per_atom": 7.0, "centre_eV": -3.0, "lower_mark_eV": -7.0, "upper_mark_eV": -0.4}, "Os 5d": {"electrons_per_atom": 5.0, "centre_eV": -5.42, "lower_mark_eV": -7.8, "upper_mark_eV": -0.8}, "O 2p": {"electrons_per_atom": 4.9, "centre_eV": -4.13, "lower_mark_eV": -7.2, "upper_mark_eV": -1.5}}, "shares_within_0.3_eV_of_the_valence_band_top_percent": {"O 2p": 45, "Rh 4d": 35, "Os 5d": 18, "the rest": 3}, "shares_within_0.3_eV_of_the_conduction_band_bottom_percent": {"O 2p": 43, "Os 5d": 39, "Rh 4d": 14, "the rest": 4}, "shares_of_the_highest_filled_state_percent": {"O 2p": 46, "Os 5d": 28, "Rh 4d": 23, "the rest": 3}, "shares_of_the_lowest_empty_state_percent": {"O 2p": 44, "Os 5d": 43, "Rh 4d": 9, "the rest": 4}}, "ground_state": {"method": "r²SCAN", "program": "our DFT code", "energy_above_hull_meV_per_atom": 6, "magnetic_order": "antiferromagnetic"}, "notes_on_the_results": {"notes": ["The remaining notes are on the crystal's structure and ground state.", "Without a U, the gap in r²SCAN of a compound with moments on an open d shell can be several times too narrow."]}, "run_times": {"this_property": ["Our DFT code, r²SCAN single point with density of states (36 atoms, 112 k-points, 504-point k-mesh for the density of states, spin-polarised): 5.6 min on 16 vCPUs (Intel Xeon)."]}}